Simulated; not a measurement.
{"formula": "Al2GeO5", "space_group": "Cmcm", "property": "electric field gradients and quadrupole couplings", "method": {"name": "r²SCAN", "program": "dft", "known_error": "In our tests on 74 crystals, 83 quadrupole couplings of various elements lay typically 10% from the measured ones, and within 25% four times in five, though small ones can be far off."}, "notes": ["The gradients are for atoms at rest. Vzz is the tensor's principal value of largest size. A coupling is the size of eQVzz/h, for the isotope's tabulated quadrupole moment Q (Stone, IAEA, INDC(NDS)-0833, 2021). A site's number counts its element's sites in the structure's order.", "The remaining notes are on the crystal's structure and ground state.", "The gap in r²SCAN is typically 20 to 30% too narrow, by our tests."], "caution": "The crystal's structure or ground state is in some doubt; see the notes after the results.", "structure": {"cell": {"a": 3.58, "b": 9.339, "c": 9.429}, "sites": [["Al", "8f", 0, 0.1371, 0.0617], ["Ge", "4c", 0, 0.8165, 0.25], ["O", "4c", 0, 0.2464, 0.25], ["O", "8f", 0, 0.0497, 0.6145], ["O", "8f", 0, 0.3121, 0.5782]], "relaxed_in": "r²SCAN", "starting_structure": "a calculated one from the Alexandria database"}, "values": {"sites": {"Al": {"Vzz_1e21_V_per_m2": -1.29, "asymmetry": 0.52, "Vzz_axis": "along a", "isotope": "27Al", "quadrupole_coupling_size_MHz": 4.56, "highest_NQR_line_MHz": 1.3}, "Ge": {"Vzz_1e21_V_per_m2": 5.21, "asymmetry": 0.44, "isotope": "73Ge", "quadrupole_coupling_size_MHz": 24.7, "highest_NQR_line_MHz": 4.05}, "O1": {"Vzz_1e21_V_per_m2": 6.33, "asymmetry": 0.31, "isotope": "17O", "quadrupole_coupling_size_MHz": 3.92, "highest_NQR_line_MHz": 1.15}, "O2": {"Vzz_1e21_V_per_m2": 7.61, "asymmetry": 0.56, "isotope": "17O", "quadrupole_coupling_size_MHz": 4.71, "highest_NQR_line_MHz": 1.34}, "O3": {"Vzz_1e21_V_per_m2": -3.54, "asymmetry": 0.61, "isotope": "17O", "quadrupole_coupling_size_MHz": 2.19, "highest_NQR_line_MHz": 0.618}}}, "ground_state": {"method": "r²SCAN", "program": "dft", "energy_above_hull_meV_per_atom": 58, "magnetic_order": "none"}, "notes_on_the_results": {"notes": ["By Löwdin's projections, Al's p orbital along the axis of Vzz holds 0.42 electrons, and the two across it 0.39 each on average. These counts move charge from anions to cations, so they compare only between sites with like neighbours, and to about 0.03 electron. In our tests an imbalance of under 0.2 electron followed the gradient poorly.", "The remaining notes are on the crystal's structure and ground state.", "The crystal lies 58 meV per atom above another structure of this formula, one built by analogy with a form of Al₂SiO₅, in space group P-1."]}, "run_times": {"this_property": ["r²SCAN single point with electric field gradients (16 atoms, 288 k-points): 9 s on 4 vCPUs (AMD EPYC).", "r²SCAN single point (16 atoms, 288 k-points): 17 s on 4 vCPUs (AMD EPYC).", "Together these used 1.7 vCPU-minutes."]}}